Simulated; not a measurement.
{"material": "Cr(110) on HfO₂(001) (baddeleyite structure)", "family": "metal films on oxides and halides", "design": {"metal": "Cr(110)", "substrate": "HfO2(001)"}, "interface": "Cr(110) on HfO₂(001) (baddeleyite structure)", "metal_structure": "bcc", "model": "A clean film on a clean face, at 0 K. It is strained to a common cell with at least six of its atoms to a layer, and never to a smaller one or a multiple of that, even where the two lattices match, so it usually meets the face at many different sites. The work of adhesion is the work to part them, or twice the metal's surface energy if that is less. The contact angle follows from it by the Young–Dupré equation.", "method": "r²SCAN+rVV10 with PAW at 450 eV, in our DFT code. The learned potential PET-MAD searched for the face's reconstruction and the film's placing, and DFT relaxed the lowest that it found, with the ceramic's lower half held and the film's outer layers rigid. There is no dipole correction. Each material's crystal and surface energy, and an insulator's band edges, were calculated once beforehand, and aren't among this design's timed runs.", "check_against_measurements": {"summary": "The work of adhesion was compared with published wetting, mostly read at second hand (Harding 1970, Ogino 1973, Li 1992, Gladkikh 2015, and others). Nearly all is of liquid drops, whose works were divided by 0.78, the median ratio of the liquids' measured tensions to the calculated surface energies. On 46 pairs, changes were 0.73 J/m² off, against 0.84 for predicting none, but changes of substrate alone were no better than predicting none, and Fe, Co and Ni on silica came out about 1 J/m² too low. So the least change is supported only for a change of metal. A single contact angle, fitted to all pairs, does better, at 0.60. Pairs that reacted in the laboratory were left out, though some are allowed here, such as Ti on MgO. The angle was not scored, and the height and the barrier are unchecked. Three pairs that were found later, on Y₂O₃ and BaTiO₃, were missed by 0.4 to 0.6 J/m², and leave those figures nearly as they are. Only 16 of the listed crystals were compared, so the rest are unchecked, as are films of Sb, Bi and compounds.", "properties": {"work of adhesion": {"bar": "missed, with an error in a change of 0.73 J/m² where at most 0.45 was allowed, and 73% of signs right where 80% were needed", "least_change_taken_as_resolved": "0.8 J/m²"}}, "failed": {"a work of adhesion's change between two substrates": "an error in a change of 0.68 J/m², against a bar of 0.45 and 0.60 for predicting no change"}}, "known_limit": "The work to part is the strained film's, while the metal's surface energy is the unstrained one. The contact angle, the cap on the work of adhesion and any interface energy therefore mix the two, and may be biased where the strain changes the film's area by over 5%, as it does in this cell. The size of that bias wasn't calculated.", "warnings": ["This method makes chromium far too magnetic, with 2.4 to 2.8 μB inside test films and a lattice constant of 2.945 Å in our DFT code, and 2.7 μB and 2.950 Å for the crystal in VASP, against a measured 0.62 μB and 2.884 Å (as quoted by Harris-Lee et al. 2021, arXiv:2103.02532). Held nonmagnetic, in cells of other strains, its surface energy was a quarter higher, and its work to part about 0.1 J/m² higher on three oxides and 1.0 higher on one nitride. So its values needn't be real chromium's.", "The pair was screened for reactions by a potential with no spin, which can miss this metal's."], "work_of_adhesion_J_per_m2": 2.17, "work_to_part_J_per_m2": 2.17, "work_to_part_before_sides_relax_J_per_m2": 2.74, "work_to_part_by_PET_MAD_J_per_m2": 2.25, "given_back_as_sides_relax_J_per_m2": {"film": 0.13, "ceramic": 0.43}, "contact_angle_degrees": 108, "metal_surface_energy_J_per_m2": 3.13, "ceramic_surface_energy_mean_of_both_faces_J_per_m2": 2.01, "first_layer_above_highest_ceramic_atom_angstrom": 1.51, "first_layer_to_nearest_ceramic_atom": {"Cr–O": {"least_angstrom": 1.94, "mean_angstrom": 2.25, "film_atoms": 12, "film_atoms_near_the_least": 9, "near_means_within_angstrom": 0.35}, "Cr–Hf": {"least_angstrom": 2.8, "mean_angstrom": 3.05, "film_atoms": 12, "film_atoms_near_the_least": 10, "near_means_within_angstrom": 0.35}}, "in_the_top_angstrom_of_a_cell_of_the_bare_face": "2 O and 1 Hf", "area_angstrom2": 79.2, "film_principal_strains": [0.0588, 0.0162], "angle_as_laid_between_film_shortest_in_plane_bond_and_face_shortest_repeat_degrees": 18.7, "k_mesh": [5, 2, 1], "electron_barrier_with_HSE06_edges_eV": 1.55, "ceramic_HSE06_gap_on_its_mesh_eV": 5.71, "barrier_range_over_the_middle_atoms_eV": 0.56, "barrier_definition": "The bulk's HSE06 conduction edge, lined up on the electrostatic potential at the slab's middle atoms, less the slab's r²SCAN+rVV10 Fermi level. The range is the span of those atoms' line-ups. That span is between single sites of a thin, relaxed slab, and isn't the mean's error. In 173 test designs the innermost atoms alone moved the mean by at most about 0.25 eV.", "bulk_HSE06_and_r2SCAN_edges_seconds_on_16_CPUs": 60, "crystals": ["HfO₂ is indexed in P21/c, with a = 5.092 Å, b = 5.184 Å, c = 5.259 Å, β = 99.3°, as DFT relaxed it."], "structure_relaxed_by_PET_MAD": {"cell_angstrom": [[0.0, 5.184, 0.0], [-15.277, 0.0, 0.0], [0.0, 0.0, 28.297]], "elements": ["O", "O", "O", "O", "O", "O", "Hf", "Hf", "Hf", "Hf", "Hf", "Hf", "O", "O", "O", "O", "O", "O", "O", "O", "O", "O", "O", "O", "Hf", "Hf", "Hf", "Hf", "Hf", "Hf", "O", "O", "O", "O", "O", "O", "O", "O", "O", "O", "O", "O", "Hf", "Hf", "Hf", "Hf", "Hf", "Hf", "O", "O", "O", "O", "O", "O", "O", "O", "O", "O", "O", "O", "Hf", "Hf", "Hf", "Hf", "Hf", "Hf", "O", "O", "O", "O", "O", "O", "Cr", "Cr", "Cr", "Cr", "Cr", "Cr", "Cr", "Cr", "Cr", "Cr", "Cr", "Cr", "Cr", "Cr", "Cr", "Cr", "Cr", "Cr", "Cr", "Cr", "Cr", "Cr", "Cr", "Cr", "Cr", "Cr", "Cr", "Cr", "Cr", "Cr", "Cr", "Cr", "Cr", "Cr", "Cr", "Cr", "Cr", "Cr", "Cr", "Cr", "Cr", "Cr", "Cr", "Cr", "Cr", "Cr", "Cr", "Cr"], "positions_angstrom": [[-8.697, 1.514, 5.5], [-3.605, 1.514, 5.5], [-13.789, 1.514, 5.5], [-6.39, 4.166, 5.854], [-1.298, 4.166, 5.854], [-11.482, 4.166, 5.854], [-9.917, 0.239, 6.414], [-4.824, 0.239, 6.414], [-15.009, 0.239, 6.414], [-7.562, 2.762, 6.657], [-2.47, 2.762, 6.657], [-12.654, 2.762, 6.657], [-6.056, 1.546, 7.155], [-0.964, 1.546, 7.155], [-11.149, 1.546, 7.155], [-9.146, 3.871, 7.583], [-4.054, 3.871, 7.583], [-14.238, 3.871, 7.583], [-8.776, 1.202, 8.057], [-3.684, 1.202, 8.057], [-13.869, 1.202, 8.057], [-6.828, 3.508, 8.587], [-1.736, 3.508, 8.587], [-11.92, 3.508, 8.587], [-5.155, 2.372, 8.974], [-0.063, 2.372, 8.974], [-10.248, 2.372, 8.974], [-8.012, 4.947, 9.362], [-2.92, 4.947, 9.362], [-13.104, 4.947, 9.362], [-6.357, 0.927, 9.732], [-1.264, 0.927, 9.732], [-11.449, 0.927, 9.732], [-9.597, 3.844, 10.377], [-4.505, 3.844, 10.377], [-14.69, 3.844, 10.377], [-9.115, 1.323, 10.691], [-4.035, 1.315, 10.681], [-14.202, 1.323, 10.674], [-7.243, 4.24, 11.247], [-2.167, 4.256, 11.272], [-12.345, 4.257, 11.25], [-5.608, 0.23, 11.604], [-0.489, 0.209, 11.586], [-10.694, 0.23, 11.596], [-8.461, 2.822, 12.016], [-3.364, 2.794, 11.989], [-13.549, 2.809, 12.002], [-6.809, 1.636, 12.473], [-1.681, 1.655, 12.372], [-11.854, 1.677, 12.412], [-9.982, 3.967, 12.995], [-4.887, 3.923, 12.947], [-15.093, 3.93, 12.97], [-9.516, 1.356, 13.37], [-4.45, 1.313, 13.355], [-14.614, 1.302, 13.322], [-7.638, 3.597, 13.875], [-2.599, 3.422, 13.935], [-12.699, 3.574, 13.853], [-5.992, 2.489, 14.294], [-0.933, 2.345, 14.248], [-11.093, 2.456, 14.29], [-8.808, 5.058, 14.581], [-3.709, 4.988, 14.536], [-13.878, 5.0, 14.548], [-7.162, 1.015, 15.2], [-1.899, 0.686, 14.922], [-12.244, 0.952, 14.968], [-5.448, 4.199, 15.425], [-15.048, 3.505, 15.549], [-10.406, 4.068, 15.652], [-4.431, 1.32, 17.17], [-2.212, 3.115, 17.169], [-6.88, 4.853, 16.821], [-12.302, 1.265, 16.901], [-9.666, 2.827, 17.013], [-14.785, 4.744, 17.094], [-4.546, 3.682, 17.036], [-2.086, 0.579, 16.864], [-7.283, 1.949, 16.988], [-12.056, 3.852, 17.059], [-9.814, 0.356, 17.054], [-14.696, 2.172, 17.009], [-5.928, 2.938, 18.816], [-3.298, 4.746, 18.888], [-8.396, 1.184, 18.813], [-13.462, 2.996, 18.808], [-10.967, 4.703, 18.849], [-15.996, 1.322, 18.798], [-3.277, 2.118, 18.888], [-16.031, 3.907, 18.845], [-5.886, 0.352, 18.792], [-10.927, 2.105, 18.833], [-8.365, 3.832, 18.779], [-13.473, 0.395, 18.826], [-4.576, 1.252, 20.715], [-2.03, 2.98, 20.715], [-7.122, 4.708, 20.715], [-12.214, 1.252, 20.715], [-9.668, 2.98, 20.715], [-14.76, 4.708, 20.715], [-4.576, 3.844, 20.715], [-2.029, 0.388, 20.715], [-7.122, 2.116, 20.715], [-12.214, 3.844, 20.715], [-9.668, 0.388, 20.715], [-14.76, 2.116, 20.715], [-5.849, 2.98, 22.797], [-3.303, 4.708, 22.797], [-8.395, 1.252, 22.797], [-13.487, 2.98, 22.797], [-10.941, 4.708, 22.797], [-16.033, 1.252, 22.797], [-3.302, 2.116, 22.797], [-16.033, 3.844, 22.797], [-5.849, 0.388, 22.797], [-10.941, 2.116, 22.797], [-8.395, 3.844, 22.797], [-13.487, 0.388, 22.797]]}, "structure_relaxed_by_DFT": {"cell_angstrom": [[0.0, 5.184, 0.0], [-15.277, 0.0, 0.0], [0.0, 0.0, 28.297]], "elements": ["O", "O", "O", "O", "O", "O", "Hf", "Hf", "Hf", "Hf", "Hf", "Hf", "O", "O", "O", "O", "O", "O", "O", "O", "O", "O", "O", "O", "Hf", "Hf", "Hf", "Hf", "Hf", "Hf", "O", "O", "O", "O", "O", "O", "O", "O", "O", "O", "O", "O", "Hf", "Hf", "Hf", "Hf", "Hf", "Hf", "O", "O", "O", "O", "O", "O", "O", "O", "O", "O", "O", "O", "Hf", "Hf", "Hf", "Hf", "Hf", "Hf", "O", "O", "O", "O", "O", "O", "Cr", "Cr", "Cr", "Cr", "Cr", "Cr", "Cr", "Cr", "Cr", "Cr", "Cr", "Cr", "Cr", "Cr", "Cr", "Cr", "Cr", "Cr", "Cr", "Cr", "Cr", "Cr", "Cr", "Cr", "Cr", "Cr", "Cr", "Cr", "Cr", "Cr", "Cr", "Cr", "Cr", "Cr", "Cr", "Cr", "Cr", "Cr", "Cr", "Cr", "Cr", "Cr", "Cr", "Cr", "Cr", "Cr", "Cr", "Cr"], "positions_angstrom": [[-8.697, 1.514, 5.5], [-3.605, 1.514, 5.5], [-13.789, 1.514, 5.5], [-6.39, 4.166, 5.854], [-1.298, 4.166, 5.854], [-11.482, 4.166, 5.854], [-9.917, 0.239, 6.414], [-4.824, 0.239, 6.414], [-15.009, 0.239, 6.414], [-7.562, 2.762, 6.657], [-2.47, 2.762, 6.657], [-12.654, 2.762, 6.657], [-6.056, 1.546, 7.155], [-0.964, 1.546, 7.155], [-11.149, 1.546, 7.155], [-9.146, 3.871, 7.583], [-4.054, 3.871, 7.583], [-14.238, 3.871, 7.583], [-8.776, 1.202, 8.057], [-3.684, 1.202, 8.057], [-13.869, 1.202, 8.057], [-6.828, 3.508, 8.587], [-1.736, 3.508, 8.587], [-11.92, 3.508, 8.587], [-5.155, 2.372, 8.974], [-0.063, 2.372, 8.974], [-10.248, 2.372, 8.974], [-8.012, 4.947, 9.362], [-2.92, 4.947, 9.362], [-13.104, 4.947, 9.362], [-6.357, 0.927, 9.732], [-1.264, 0.927, 9.732], [-11.449, 0.927, 9.732], [-9.597, 3.844, 10.377], [-4.505, 3.844, 10.377], [-14.69, 3.844, 10.377], [-9.118, 1.323, 10.67], [-4.041, 1.313, 10.665], [-14.209, 1.33, 10.665], [-7.233, 4.231, 11.217], [-2.164, 4.266, 11.242], [-12.353, 4.275, 11.235], [-5.6, 0.225, 11.625], [-0.491, 0.229, 11.615], [-10.704, 0.251, 11.615], [-8.456, 2.825, 12.014], [-3.349, 2.798, 11.991], [-13.553, 2.824, 12.027], [-6.826, 1.61, 12.465], [-1.67, 1.673, 12.354], [-11.852, 1.71, 12.374], [-9.955, 3.997, 12.947], [-4.883, 3.923, 12.924], [-15.084, 3.971, 12.968], [-9.521, 1.379, 13.355], [-4.454, 1.31, 13.35], [-14.608, 1.342, 13.341], [-7.601, 3.624, 13.828], [-2.576, 3.469, 13.855], [-12.675, 3.616, 13.832], [-5.986, 2.48, 14.295], [-0.934, 2.396, 14.293], [-11.078, 2.504, 14.294], [-8.762, 5.077, 14.532], [-3.685, 4.98, 14.539], [-13.85, 5.038, 14.557], [-7.143, 1.024, 15.233], [-1.928, 0.732, 14.891], [-12.201, 0.971, 14.948], [-5.406, 4.164, 15.409], [-15.003, 3.56, 15.539], [-10.248, 4.053, 15.534], [-4.521, 1.266, 17.166], [-2.084, 3.105, 17.19], [-6.919, 4.733, 16.861], [-12.298, 1.267, 16.911], [-9.646, 2.905, 17.037], [-14.867, 4.782, 17.151], [-4.526, 3.718, 17.081], [-2.03, 0.574, 16.868], [-7.216, 2.071, 17.033], [-12.234, 3.818, 17.142], [-9.74, 0.383, 17.133], [-14.745, 2.159, 17.029], [-5.873, 2.996, 19.12], [-3.31, 4.75, 19.163], [-8.404, 1.24, 19.111], [-13.497, 2.997, 19.131], [-10.961, 4.712, 19.152], [-16.035, 1.306, 19.135], [-3.29, 2.14, 19.169], [-16.049, 3.902, 19.162], [-5.859, 0.39, 19.126], [-10.951, 2.117, 19.12], [-8.383, 3.842, 19.092], [-13.512, 0.431, 19.125], [-4.585, 1.274, 21.197], [-2.039, 3.002, 21.197], [-7.131, 4.73, 21.197], [-12.224, 1.274, 21.197], [-9.677, 3.002, 21.197], [-14.77, 4.73, 21.197], [-4.585, 3.866, 21.197], [-2.039, 0.411, 21.197], [-7.131, 2.139, 21.197], [-12.224, 3.866, 21.197], [-9.677, 0.411, 21.197], [-14.77, 2.139, 21.197], [-5.858, 3.002, 23.28], [-3.312, 4.73, 23.28], [-8.404, 1.274, 23.28], [-13.497, 3.002, 23.28], [-10.95, 4.73, 23.28], [-16.043, 1.274, 23.28], [-3.312, 2.139, 23.28], [-16.043, 3.866, 23.28], [-5.858, 0.411, 23.28], [-10.95, 2.139, 23.28], [-8.404, 3.866, 23.28], [-13.497, 0.411, 23.28]]}, "run_times": ["search of a film's placings with PET-MAD (120 atoms): 156 s on 16 vCPUs (AMD EPYC).", "r²SCAN+rVV10 relaxation of a slab in our DFT code (120 atoms): 3,725 s on 60 vCPUs (Intel Xeon).", "r²SCAN+rVV10 relaxation of a slab in our DFT code, 6 runs (48 to 72 atoms): 52 to 347 s each on 16 vCPUs (AMD EPYC).", "r²SCAN+rVV10 levels of a slab in our DFT code (120 atoms): 251 s on 60 vCPUs (Intel Xeon)."]}